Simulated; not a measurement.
{"formula": "NaCuPO4", "space_group": "P2_12_12_1", "property": "dielectric response", "method": {"name": "r²SCAN finite displacements for the vibrations and the Born charges, by forces and Berry phases, and HSE06 perturbation theory for the electronic permittivity, at 0 K, in its magnetic order", "program": "dft", "known_error": "In our tests of this method on magnetic insulators in which HSE06 gave a value, most of them with a U, the electronic permittivity was typically 5% from the measured one (12 crystals, whose mean errors reached 10%), and the static one typically 7% (15, many measured at room temperature, whose mean errors reached 21%)."}, "notes": ["Perturbation theory here doesn't take r²SCAN with spin, so the electronic permittivity is HSE06's, on the same structure.", "The indices and the reflectance, at normal incidence, hold well below the gap and above the vibrations, and the polarisability is by Clausius and Mossotti's relation. A single permittivity is a mean over directions, and the single index and the reflectance follow from the mean electronic permittivity. The principal indices are listed lowest first, and the birefringence is their spread.", "Tensors have x along a and y in the plane of a and b, and a Born tensor is that of the atom at its site's listed position, with a row for each direction of the field. An element's sites are numbered in the structure's order.", "The listed frequencies are harmonic, at Γ and transverse, with each degenerate set given once. Stability away from Γ wasn't calculated.", "The static permittivity is for a cell that keeps its shape, so it leaves out any part from a piezoelectric strain.", "The remaining notes are on the crystal's structure and ground state.", "A real form can lie above another if it is made at high pressure or temperature. DFT can also misrank two forms, as r²SCAN puts rutile above anatase, and hcp Co above bcc.", "r²SCAN can choose the wrong magnetic order, or give one to a crystal that really has none."], "caution": "The crystal's structure or ground state is in some doubt; see the notes after the results.", "structure": {"cell": {"a": 4.777, "b": 7.174, "c": 9.702}, "sites": [["Na", "4a", 0.0177, 0.2302, 0.1869], ["Cu", "4a", -0.0048, 0.0646, 0.5451], ["P", "4a", 0.0694, 0.9762, 0.8675], ["O", "4a", 0.1684, 0.037, 0.7234], ["O", "4a", 0.202, 0.7809, 0.8949], ["O", "4a", 0.2131, 0.1077, 0.9728], ["O", "4a", 0.2496, 0.5215, 0.1212]], "relaxed_in": "r²SCAN", "starting_structure": "a calculated one from the Materials Project"}, "values": {"static_permittivity": 6.67, "electronic_permittivity": 2.78, "ionic_permittivity": 3.89, "refractive_index": 1.67, "principal_refractive_indices": [1.623, 1.684, 1.697], "birefringence": 0.074, "reflectance_below_the_gap": 0.063, "electronic_polarisability_Å3_per_formula_unit": 7.4, "static_permittivity_tensor": [[7.42, 0, 0], [0, 5.94, 0], [0, 0, 6.65]], "electronic_permittivity_tensor": [[2.84, 0, 0], [0, 2.63, 0], [0, 0, 2.88]], "born_charges_e": [{"site": "Na", "mean": 1.13, "tensor": [[1.13, -0.06, -0.03], [-0.08, 1.15, 0.01], [-0.01, -0.11, 1.12]]}, {"site": "Cu", "mean": 2.03, "tensor": [[2.18, -0.27, -0.02], [-0.29, 1.69, -0.01], [0.03, 0.17, 2.24]]}, {"site": "P", "mean": 3.56, "tensor": [[3.71, 0.34, 0.7], [-0.16, 3.12, -0.58], [-0.54, -0.3, 3.85]]}, {"site": "O1", "mean": -1.74, "tensor": [[-1.23, -0.06, -0.01], [-0.12, -1.13, 0.79], [0.35, 0.54, -2.86]]}, {"site": "O2", "mean": -1.64, "tensor": [[-1.4, -0.25, -0.19], [0.13, -2.27, 0.25], [-0.14, 0.27, -1.25]]}, {"site": "O3", "mean": -1.66, "tensor": [[-1.71, -0.15, -0.77], [0.06, -1.53, -0.11], [-0.53, -0.18, -1.74]]}, {"site": "O4", "mean": -1.69, "tensor": [[-2.68, 0.1, -0.35], [0.08, -1.02, 0.16], [-0.54, 0.04, -1.36]]}], "infrared_active_frequencies_cm-1": [80, 98, 103, 123, 127, 130, 135, 140, 149, 151, 158, 165, 167, 182, 189, 193, 198, 212, 216, 217, 233, 247, 249, 265, 274, 289, 289, 302, 309, 312, 331, 345, 350, 435, 444, 446, 469, 475, 492, 528, 531, 546, 577, 579, 579, 614, 621, 623, 937, 938, 938, 964, 976, 976, 1026, 1030, 1032, 1051, 1069, 1118], "permittivity_that_each_adds": [0.02, 0.02, 0.05, 0.04, 0.06, 0.08, 0.07, 0.37, 0.02, 0.16, 0.31, 0.29, 0.04, 0.04, 0.05, 0.0, 0.07, 0.0, 0.02, 0.01, 0.24, 0.0, 0.05, 0.31, 0.01, 0.0, 0.26, 0.03, 0.11, 0.01, 0.03, 0.03, 0.13, 0.01, 0.0, 0.02, 0.04, 0.01, 0.01, 0.05, 0.06, 0.0, 0.03, 0.02, 0.0, 0.12, 0.0, 0.0, 0.02, 0.04, 0.0, 0.12, 0.0, 0.07, 0.1, 0.0, 0.17, 0.04, 0.0, 0.01], "other_optical_frequencies_cm-1": [60, 89, 112, 130, 147, 165, 211, 230, 235, 294, 299, 326, 427, 453, 536, 582, 621, 938, 966, 1007, 1043], "highest_polar_longitudinal_frequency_cm-1": 1146}, "ground_state": {"method": "r²SCAN", "program": "dft", "energy_above_hull_meV_per_atom": 6, "magnetic_order": "antiferromagnetic"}, "notes_on_the_results": {"notes": ["Of the 3.89 that the ions add to the mean permittivity, 0.37 comes from the vibration at 140 cm⁻¹ (kinetic energy 42% Cu, 40% O and 16% Na) and 0.31 from that at 158 cm⁻¹ (76% Na and 15% O). The polar vibrations' mean frequency, weighted by what each adds and taken over inverse squares, is 206 cm⁻¹. That leaves out those under 123 cm⁻¹, which together add only 0.08.", "The lowest optical vibration's kinetic energy is 50% O, 31% Cu and 15% P, and the highest one's 60% O and 40% P.", "For comparison, the crystal was relaxed again and calculated wholly in PBEsol, with a U of 7 eV on Cu. Its volume there is 1.8% larger. Its gap on the k-mesh is then 1.97 eV. That gives a mean electronic permittivity of 3.33 and a static one of 7.65, with the lowest vibration at 53 cm⁻¹. That relaxation, and any run in PBEsol with phonons or Berry phases, count in this record's times, but not in its values.", "The remaining notes are on the crystal's structure and ground state.", "The crystal lies 6 meV per atom above another structure of this formula, a measured one (COD 2001497) in space group P2_1/c.", "Without a U, the gap in r²SCAN of a compound with moments on an open d shell can be several times too narrow."]}, "run_times": {"this_property": ["r²SCAN finite-difference Γ-point phonons with their ground state (28 atoms, 48 k-points, spin-polarised): 31 min on 16 vCPUs (Intel Xeon).", "r²SCAN single point with Berry-phase polarisation, 43 runs (28 atoms, 72 k-points, spin-polarised): 10 to 64 s each on 16 vCPUs, summing to 28 min.", "HSE06 single point (28 atoms, 12 k-points, spin-polarised): 96 s on 16 vCPUs (Intel Xeon).", "HSE06 DFPT permittivity and Born charges with their ground state (28 atoms, 12 k-points, further k-points of its own for the field's response, spin-polarised): 11 min on 32 vCPUs (Intel Xeon).", "PBEsol+U single point, 2 runs (28 atoms, 36 k-points, spin-polarised): 32 to 38 s each on 4 vCPUs (Intel Xeon).", "PBEsol+U single point (28 atoms, 108 k-points, spin-polarised): 37 s on 16 vCPUs (Intel Xeon).", "PBEsol+U search for the lowest filling of the orbitals (28 atoms, 12 k-points, spin-polarised, light settings): 45 s on 4 vCPUs (Intel Xeon).", "PBEsol+U relaxation (28 atoms, 36 k-points, spin-polarised, 7 steps): 45 s on 16 vCPUs (Intel Xeon).", "PBEsol+U single point with band energies, 2 runs (28 atoms, 108 k-points, spin-polarised): 24 s (bands at 19 k-points) and 77 s (bands at 75 k-points) on 16 vCPUs.", "PBEsol+U DFPT Γ-point phonons, permittivity and Born charges with their ground state (28 atoms, 54 k-points, further k-points of its own for the field's response, spin-polarised): 11 min on 16 vCPUs (Intel Xeon).", "Together these used 26 vCPU-hours."]}}